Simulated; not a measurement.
{"formula": "C13H14ClN3O3Pt", "space_group": "P-1", "property": "relaxed structure and formation energy", "method": {"name": "r²SCAN+rVV10", "program": "dft", "known_error": "On molecular and organic crystals with hydrogen in our tests, none with a Hubbard U, it put 14 formation energies 0.1 eV per atom below their measured enthalpies, and made volumes 5% too small, on average. Its competing phases and elements may have used any of our builds. Put on one zero, their energies agreed within 0.13 meV per atom in nine of ten, but about one magnetic run in fifty ended in another state."}, "notes": ["The values with spin–orbit coupling rest on a further run, with no atom moved. All the others leave it out.", "The hull is built from a list of measured and predicted phases of these elements, in the same method. Most of those were relaxed by a learned potential and then loosely by DFT, which in a few left the potential's cell as it was.", "In our tests the cohesive energies of 22 transition metals missed by 0.4 eV per atom on average, and a compound carries its elements' errors in proportion.", "The formation energy leaves out zero-point energy, which matters with so much hydrogen, and in our tests those of compounds rich in N–H bonds lay 0.06 to 0.19 eV per atom below their measured enthalpies.", "The cohesive energy is relative to free atoms, and not to free molecules.", "An organic compound can lie far above the hull and still keep, since its bonds change only over high barriers.", "The groups are judged by their atoms' distances, and leave out bonds to metals.", "A label such as N1 counts that element's sites, in the structure's order.", "The formation energy is relative to N₂ molecules, H₂ molecules, fcc Pt, graphite, O₂ molecules and Cl₂ molecules.", "Our list of phases has no other structure of this formula, so none was compared.", "In a crystal of molecules, the gap in r²SCAN+rVV10 was typically 35 to 45% narrower than by G₀W₀ in our tests."], "values": {"formation_energy_eV_per_atom": -0.222, "energy_above_hull_meV_per_atom": 241, "cohesive_energy_eV_per_atom": 4.89, "band_gap_eV": 2.09, "gap_is_direct": false, "least_direct_gap_eV": 2.13, "density_g_per_cm3": 2.4, "volume_Å3_per_atom": 9.7, "magnetic_order": "none", "formation_energy_with_spin_orbit_eV_per_atom": -0.221, "band_gap_with_spin_orbit_eV": 2.07, "least_direct_gap_with_spin_orbit_eV": 2.12, "covalent_groups_of_non_metals_per_formula_unit": {"C13H12N3O2": 1, "H2O": 1}, "dimensions_of_bonding": 0, "is_polar": false, "nearest_neighbours_Å": {"H–O": 0.97, "N–H": 1.04, "H–C": 1.08, "N–C": 1.3, "C–O": 1.33, "C–C": 1.37, "N–Pt": 1.94, "H–Cl": 2.29}, "neighbours": {"N1": "2 C at 1.35 and 1.36 Å (119° apart) and 1 Pt at 1.99 Å", "N2": "1 H at 1.04 Å, 1 C at 1.35 Å and 1 N at 1.36 Å (C–N–N 117°)", "N3": "1 C at 1.30 Å, 1 N at 1.36 Å (C–N–N 120°) and 1 Pt at 1.94 Å", "H1, H2, H4, H5, H8, H9, H10, H11, H12, H13 and H14": "1 C at 1.08 to 1.10 Å", "H3": "1 O at 0.97 Å, facing 1 Cl at 2.29 Å (O–H···Cl 167°)", "H6": "1 N at 1.04 Å, facing 1 O at 1.71 Å (N–H···O 167°)", "H7": "1 O at 0.98 Å, facing 1 O at 1.85 Å (O–H···O 171°)", "Pt": "2 N at 1.94 and 1.99 Å, 1 O at 1.99 Å and 1 Cl at 2.31 Å [PtN₂OCl square, angles 81 to 96°]", "C1, C4, C5, C8, C12 and C13": "1 H at 1.08 Å and 2 C at 1.37 to 1.42 Å (C–C–C 119 to 122°)", "C2 and C6": "1 H at 1.08 to 1.09 Å, 1 N at 1.30 to 1.35 Å and 1 C at 1.37 to 1.42 Å (N–C–C 122 to 124°)", "C3": "2 N at 1.35 and 1.36 Å and 1 C at 1.40 Å", "C7": "3 H (1 at 1.09 and 2 at 1.10 Å) and 1 O at 1.42 Å", "C9 and C11": "1 O at 1.33 to 1.36 Å and 2 C at 1.38 to 1.42 Å", "C10": "3 C at 1.42 Å", "O1": "2 H at 0.97 and 0.98 Å (106° apart)", "O2": "2 C at 1.36 and 1.42 Å (117° apart)", "O3": "1 C at 1.33 Å and 1 Pt at 1.99 Å (C–O–Pt 123°)", "Cl": "1 H at 2.29 Å (bonded to another atom) and 1 Pt at 2.31 Å"}, "lowest_mixture_of_other_formulas": [{"formula": "C", "share_of_atoms": 0.357}, {"formula": "(NH4)2CO3·H2O", "space_group": "Pnma", "share_of_atoms": 0.243, "formation_energy_eV_per_atom": -0.855, "structure_is_from": "OQMD"}, {"formula": "NH3·H2O", "space_group": "Pbca", "share_of_atoms": 0.2, "formation_energy_eV_per_atom": -0.675}, {"formula": "NH4Cl", "space_group": "P-43m", "share_of_atoms": 0.171, "formation_energy_eV_per_atom": -0.706, "structure_is_from": "the Materials Project"}, {"formula": "Pt", "share_of_atoms": 0.029}], "energy_above_that_mixture_meV_per_atom": 241}, "structure": {"cell": {"a": 8.419, "b": 8.541, "c": 10.289, "alpha": 66.91, "beta": 90.03, "gamma": 86.12}, "sites": [["N", "2i", 0.0777, 0.4491, 0.2189], ["N", "2i", 0.1668, 0.3381, 0.0595], ["N", "2i", 0.2424, 0.4852, 0.0011], ["H", "2i", 0.001, 0.9242, 0.7981], ["H", "2i", 0.0057, 0.4535, 0.6381], ["H", "2i", 0.0907, 0.1409, 0.867], ["H", "2i", 0.1595, 0.9446, 0.5883], ["H", "2i", 0.1597, 0.7039, 0.5045], ["H", "2i", 0.1771, 0.2503, 0.0121], ["H", "2i", 0.2462, 0.0283, 0.9369], ["H", "2i", 0.2662, 0.2807, 0.6327], ["H", "2i", 0.2964, 0.4443, 0.4622], ["H", "2i", 0.3391, 0.4112, 0.8504], ["H", "2i", 0.3317, 0.9618, 0.3824], ["H", "2i", 0.4626, 0.3167, 0.5689], ["H", "2i", 0.4803, 0.9631, 0.1753], ["H", "2i", 0.4964, 0.5557, 0.6745], ["Pt", "2i", 0.2084, 0.6356, 0.1008], ["C", "2i", 0.006, 0.8246, 0.7579], ["C", "2i", 0.0088, 0.5619, 0.6675], ["C", "2i", 0.0794, 0.3191, 0.1739], ["C", "2i", 0.092, 0.8345, 0.6418], ["C", "2i", 0.0935, 0.7004, 0.5955], ["C", "2i", 0.3302, 0.511, 0.8914], ["C", "2i", 0.3376, 0.3166, 0.5386], ["C", "2i", 0.4038, 0.0664, 0.3252], ["C", "2i", 0.4094, 0.2021, 0.3693], ["C", "2i", 0.4142, 0.6598, 0.8236], ["C", "2i", 0.4187, 0.7986, 0.8669], ["C", "2i", 0.487, 0.067, 0.2102], ["C", "2i", 0.4991, 0.3363, 0.2957], ["O", "2i", 0.1973, 0.1454, 0.901], ["O", "2i", 0.3194, 0.1915, 0.4822], ["O", "2i", 0.3424, 0.8137, 0.9748], ["Cl", "2i", 0.1642, 0.8058, 0.2266]], "relaxed_in": "r²SCAN+rVV10", "before_relaxation": {"source": "a measured one from the Crystallography Open Database", "space_group": "P-1", "cell": {"a": 8.502, "b": 8.603, "c": 10.441, "alpha": 66.85, "beta": 88.96, "gamma": 86.22}, "sites": [["N", "2i", 0.0751, 0.4445, 0.2185], ["N", "2i", 0.1644, 0.3373, 0.0601], ["N", "2i", 0.2416, 0.4851, 0.0024], ["H", "2i", 0.0054, 0.9149, 0.7919], ["H", "2i", 0.0147, 0.4778, 0.6356], ["H", "2i", 0.1038, 0.1412, 0.8721], ["H", "2i", 0.1516, 0.9351, 0.5952], ["H", "2i", 0.156, 0.7117, 0.5178], ["H", "2i", 0.1717, 0.2601, 0.0242], ["H", "2i", 0.2461, 0.0432, 0.9278], ["H", "2i", 0.2716, 0.2845, 0.6198], ["H", "2i", 0.3004, 0.4234, 0.4669], ["H", "2i", 0.337, 0.4261, 0.8562], ["H", "2i", 0.3411, 0.9764, 0.369], ["H", "2i", 0.4466, 0.3116, 0.5596], ["H", "2i", 0.4798, 0.9795, 0.1763], ["H", "2i", 0.4973, 0.5732, 0.6782], ["Pt", "2i", 0.2066, 0.6322, 0.1027], ["C", "2i", 0.0077, 0.8269, 0.7585], ["C", "2i", 0.0123, 0.5676, 0.6672], ["C", "2i", 0.077, 0.317, 0.1741], ["C", "2i", 0.094, 0.8382, 0.6433], ["C", "2i", 0.0963, 0.7056, 0.5972], ["C", "2i", 0.3291, 0.5107, 0.8936], ["C", "2i", 0.3357, 0.3114, 0.5358], ["C", "2i", 0.4034, 0.0689, 0.3198], ["C", "2i", 0.4091, 0.2017, 0.3651], ["C", "2i", 0.4143, 0.6598, 0.8267], ["C", "2i", 0.4191, 0.7954, 0.8699], ["C", "2i", 0.4864, 0.0706, 0.2053], ["C", "2i", 0.4988, 0.3358, 0.2922], ["O", "2i", 0.1966, 0.1421, 0.9056], ["O", "2i", 0.3191, 0.1878, 0.4792], ["O", "2i", 0.3414, 0.81, 0.9779], ["Cl", "2i", 0.161, 0.7974, 0.2292]]}}, "measured": ["Measured at 120 K: a = 8.502 Å, b = 8.603 Å, c = 10.441 Å, α = 66.85°, β = 88.96° and γ = 86.22° (Puttock et al., Dalton transactions, 2019; COD 7701006). The relaxed volume is 3.1% smaller. In the measured cell, the relaxed fractional coordinates put every atom but H within 0.08 Å of its measured place, and every H within 0.22 Å. A measured place of H is often rough, above all where it was found with X-rays, which hardly see H and put it too near the atom that it is bonded to."], "notes_on_the_results": {"notes": ["DFT reaches this structure both by itself and after a learned potential has taken the relaxation's first steps. No distortion of lower symmetry was looked for, except any that an order of spins or orbitals brings, so the crystal may be unstable against one.", "The strongest bonds, judged by their lengths, form separate PtC₁₃O₂N₃H₁₂Cl and H₂O groups, and the shortest contact between those is H–O at 1.71 Å. Between atoms other than H it is N–O at 2.74 Å.", "No moments survive from a start with parallel spins.", "The band gap is indirect, from the zone-boundary point k = (0, 0, 0.5) to the zone-boundary point k = (0, 0.5, 0.5). The least direct gap lies at a point near k = (−0.13, 0.31, 0.44). Here k is in the reciprocal axes of the conventional cell."]}, "run_times": {"relaxation_and_ground_state": ["The learned potential PET-MAD, first guess at the structure, which DFT may not use (70 atoms): 66 s on 4 vCPUs (AMD EPYC).", "r²SCAN+rVV10 single point, 3 runs (70 atoms): from 10 s (12 k-points) to 21 s (18 k-points, spin-polarised) on 16 vCPUs, summing to 48 s.", "r²SCAN+rVV10 relaxation, 4 runs (70 atoms): from 14 s (12 k-points, 9 steps) to 60 s (18 k-points, 15 steps) on 16 vCPUs, summing to 2.5 min.", "r²SCAN+rVV10 single point with band energies, 2 runs (70 atoms, 18 k-points): 17 s (bands at 78 k-points) and 40 s (bands at 54 k-points) on 16 vCPUs.", "r²SCAN+rVV10+SOC single point with band energies (70 atoms, 12 k-points, bands at 12 k-points): 42 s on 16 vCPUs (Intel Xeon).", "Together these used 84 vCPU-minutes."]}}